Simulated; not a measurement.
{"formula": "K2SnS2", "space_group": "P2_1/c", "property": "Mössbauer parameters", "of": {"nucleus": "119Sn"}, "method": {"name": "r²SCAN+rVV10", "program": "dft", "known_error": "In our tests its isomer shifts missed 27 measured ones by 0.12 mm/s on average, and its splittings were typically a quarter off, and too large for tin(II)."}, "notes": ["The parameters are for atoms at rest. Velocities are for the γ ray of 23.87 keV. The splitting has the sign of eQVzz, for the excited level's tabulated quadrupole moment Q of −132 mb (Stone, IAEA, INDC(NDS)-0833, 2021).", "The isomer shift is against CaSnO₃ or SnO₂, from the density at the nucleus by a straight line that is fitted to the measured shifts of 27 sites. How well it ranks similar crystals hasn't been tested.", "Spin–orbit coupling is left out, which can move the gradients at and beside Sn. In our tests it moved some heavy elements' by next to nothing, and Bi's in Bi₂Se₃ by over half.", "The remaining notes are on the crystal's structure and ground state.", "The gap in r²SCAN+rVV10 is typically 20 to 30% too narrow, by our tests."], "structure": {"cell": {"a": 10.209, "b": 7.988, "c": 7.825, "beta": 106.45}, "sites": [["K", "4e", 0.0395, 0.2364, 0.0223], ["K", "4e", 0.3174, 0.636, -0.0046], ["Sn", "4e", 0.3501, 0.14, 0.934], ["S", "4e", 0.147, 0.5452, 0.282], ["S", "4e", 0.4625, 0.5455, 0.7008]], "relaxed_in": "r²SCAN+rVV10", "starting_structure": "a calculated one from the Alexandria database"}, "values": {"sites": {"Sn": {"isomer_shift_mm_per_s": 2.63, "quadrupole_splitting_mm_per_s": 1.59, "Vzz_1e21_V_per_m2": -18.6, "asymmetry": 0.44, "Vzz_axis": "at 55° to its shortest bond (to S)"}}}, "ground_state": {"method": "r²SCAN+rVV10", "program": "dft", "energy_above_hull_meV_per_atom": 60, "magnetic_order": "none"}, "notes_on_the_results": {"notes": ["By Löwdin's projections, Sn's valence shell holds 1.64 s and 2.06 p electrons, of which the p orbital along the axis of Vzz holds 0.90 electrons, and the two across it 0.58 each on average. These counts move charge from anions to cations, so they compare only between sites with like neighbours, and to about 0.03 electron. In our tests such counts followed large changes of a gradient, but not always those of about 10%. In a few test crystals an s electron was worth about +3.6 mm/s of shift, and a p electron −0.4."]}, "run_times": {"this_property": ["r²SCAN+rVV10 single point with electric field gradients (20 atoms, 72 k-points): 26 s on 16 vCPUs (Intel Xeon).", "r²SCAN+rVV10 single point (20 atoms, 72 k-points): 23 s on 16 vCPUs (Intel Xeon).", "Together these used 13 vCPU-minutes."]}}